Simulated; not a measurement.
{"series": "Responses to fields and strains: HfO2 with 24 Zr on cation sites, in a cell of 32 formula units, stress-free", "what_changes": "the dopants' arrangement", "about": "These values are gathered from the members' own records, and the series may have further members that aren't given here. A pair of members is compared in the methods that have both. The methods disagree on it if two put it in opposite orders, each by more than any stated margin, and it's otherwise too close to tell if one is within that margin. Signs are counted likewise. A percentage is null where the mean size is within the margin. Agreement between methods doesn't show that they're right.", "quantities": [{"quantity": "the polar phase's mean static permittivity", "methods_and_checks": ["DFT, for one domain at 0 K, from structures that the learned potential PET-MAD proposed. Each functional has its own relaxations. Against measurements, the static permittivity of stress-free cells in r²SCAN+rVV10 had errors of −31 to +145% (8 values) in HfO2 and its alloys and −11 to +27% (6 values) in ZrO2 and its alloys."], "members": [{"member": "in quasi-random arrangement 1", "r²SCAN+rVV10": 23.9, "r²SCAN": 24.7, "PBEsol": 25.3, "LDA": 23.6, "HSE06": 23.7}, {"member": "filling adjacent cation planes in turn, normal to the polar phase's a axis", "r²SCAN+rVV10": 23.9, "r²SCAN": 24.7, "PBEsol": 25.3, "LDA": 23.6, "HSE06": 23.7}, {"member": "filling adjacent cation planes in turn, normal to the polar phase's b axis", "r²SCAN+rVV10": 23.9, "r²SCAN": 24.7, "PBEsol": 25.3, "LDA": 23.6, "HSE06": 23.7}, {"member": "filling adjacent cation planes in turn, normal to the polar phase's c axis", "r²SCAN+rVV10": 23.9, "r²SCAN": 24.7, "PBEsol": 25.3, "LDA": 23.6, "HSE06": 23.7}], "agreement": {"margin": 0.2, "all methods": {"on_each_member's_sign": {"agree": 4, "disagree": 0}, "on_each_pair's_order": {"agree": 0, "disagree": 0, "too_close_to_tell": 6}}, "r²SCAN against r²SCAN+rVV10": {"on_each_member's_sign": {"agree": 4, "disagree": 0}, "on_each_pair's_order": {"agree": 0, "disagree": 0, "too_close_to_tell": 6}, "mean_difference": 0.8, "mean_absolute_difference_as_percent_of_the_mean_size": 3.3, "mean_absolute_difference_in_changes_between_members_as_percent_of_their_mean_size": null}, "PBEsol against r²SCAN+rVV10": {"on_each_member's_sign": {"agree": 4, "disagree": 0}, "on_each_pair's_order": {"agree": 0, "disagree": 0, "too_close_to_tell": 6}, "mean_difference": 1.4, "mean_absolute_difference_as_percent_of_the_mean_size": 5.9, "mean_absolute_difference_in_changes_between_members_as_percent_of_their_mean_size": null}, "LDA against r²SCAN+rVV10": {"on_each_member's_sign": {"agree": 4, "disagree": 0}, "on_each_pair's_order": {"agree": 0, "disagree": 0, "too_close_to_tell": 6}, "mean_difference": -0.3, "mean_absolute_difference_as_percent_of_the_mean_size": 1.3, "mean_absolute_difference_in_changes_between_members_as_percent_of_their_mean_size": null}, "HSE06 against r²SCAN+rVV10": {"on_each_member's_sign": {"agree": 4, "disagree": 0}, "on_each_pair's_order": {"agree": 0, "disagree": 0, "too_close_to_tell": 6}, "mean_difference": -0.2, "mean_absolute_difference_as_percent_of_the_mean_size": 0.8, "mean_absolute_difference_in_changes_between_members_as_percent_of_their_mean_size": null}}}, {"quantity": "the polar phase's e33, in C/m²", "methods_and_checks": ["DFT, for one domain at 0 K, from structures that the learned potential PET-MAD proposed. Each functional has its own relaxations. Signs are for an axis along the polarisation, as counted from the fluorite structure. This quantity wasn't checked against measurements in HfO2 or ZrO2."], "members": [{"member": "in quasi-random arrangement 1", "r²SCAN+rVV10": -1.59, "r²SCAN": -1.43, "PBEsol": -1.5, "LDA": -1.69, "HSE06": -1.38}, {"member": "filling adjacent cation planes in turn, normal to the polar phase's a axis", "r²SCAN+rVV10": -1.6, "r²SCAN": -1.44, "PBEsol": -1.51, "LDA": -1.7, "HSE06": -1.38}, {"member": "filling adjacent cation planes in turn, normal to the polar phase's b axis", "r²SCAN+rVV10": -1.6, "r²SCAN": -1.44, "PBEsol": -1.51, "LDA": -1.71, "HSE06": -1.38}, {"member": "filling adjacent cation planes in turn, normal to the polar phase's c axis", "r²SCAN+rVV10": -1.58, "r²SCAN": -1.42, "PBEsol": -1.49, "LDA": -1.69, "HSE06": -1.38}], "agreement": {"margin": 0.015, "all methods": {"on_each_member's_sign": {"agree": 4, "disagree": 0}, "on_each_pair's_order": {"agree": 0, "disagree": 0, "too_close_to_tell": 6}}, "r²SCAN against r²SCAN+rVV10": {"on_each_member's_sign": {"agree": 4, "disagree": 0}, "on_each_pair's_order": {"agree": 2, "disagree": 0, "too_close_to_tell": 4}, "mean_difference": 0.16, "mean_absolute_difference_as_percent_of_the_mean_size": 10.0, "mean_absolute_difference_in_changes_between_members_as_percent_of_their_mean_size": null}, "PBEsol against r²SCAN+rVV10": {"on_each_member's_sign": {"agree": 4, "disagree": 0}, "on_each_pair's_order": {"agree": 2, "disagree": 0, "too_close_to_tell": 4}, "mean_difference": 0.09, "mean_absolute_difference_as_percent_of_the_mean_size": 5.7, "mean_absolute_difference_in_changes_between_members_as_percent_of_their_mean_size": null}, "LDA against r²SCAN+rVV10": {"on_each_member's_sign": {"agree": 4, "disagree": 0}, "on_each_pair's_order": {"agree": 1, "disagree": 0, "too_close_to_tell": 5}, "mean_difference": -0.105, "mean_absolute_difference_as_percent_of_the_mean_size": 6.6, "mean_absolute_difference_in_changes_between_members_as_percent_of_their_mean_size": null}, "HSE06 against r²SCAN+rVV10": {"on_each_member's_sign": {"agree": 4, "disagree": 0}, "on_each_pair's_order": {"agree": 0, "disagree": 0, "too_close_to_tell": 6}, "mean_difference": 0.213, "mean_absolute_difference_as_percent_of_the_mean_size": 13.3, "mean_absolute_difference_in_changes_between_members_as_percent_of_their_mean_size": null}}}, {"quantity": "the polar phase's d33 with its plane clamped, in pm/V", "methods_and_checks": ["DFT, for one domain at 0 K, from structures that the learned potential PET-MAD proposed. Each functional has its own relaxations. Signs are for an axis along the polarisation, as counted from the fluorite structure. This quantity wasn't checked against measurements in HfO2 or ZrO2."], "members": [{"member": "in quasi-random arrangement 1", "r²SCAN+rVV10": -4.15, "r²SCAN": -3.68, "PBEsol": -4.05, "LDA": -4.45, "HSE06": -3.43}, {"member": "filling adjacent cation planes in turn, normal to the polar phase's a axis", "r²SCAN+rVV10": -4.18, "r²SCAN": -3.71, "PBEsol": -4.07, "LDA": -4.48, "HSE06": -3.44}, {"member": "filling adjacent cation planes in turn, normal to the polar phase's b axis", "r²SCAN+rVV10": -4.2, "r²SCAN": -3.73, "PBEsol": -4.08, "LDA": -4.5, "HSE06": -3.45}, {"member": "filling adjacent cation planes in turn, normal to the polar phase's c axis", "r²SCAN+rVV10": -4.13, "r²SCAN": -3.66, "PBEsol": -4.04, "LDA": -4.43, "HSE06": -3.43}], "agreement": {"margin": 0.05, "all methods": {"on_each_member's_sign": {"agree": 4, "disagree": 0}, "on_each_pair's_order": {"agree": 0, "disagree": 0, "too_close_to_tell": 6}}, "r²SCAN against r²SCAN+rVV10": {"on_each_member's_sign": {"agree": 4, "disagree": 0}, "on_each_pair's_order": {"agree": 1, "disagree": 0, "too_close_to_tell": 5}, "mean_difference": 0.47, "mean_absolute_difference_as_percent_of_the_mean_size": 11.3, "mean_absolute_difference_in_changes_between_members_as_percent_of_their_mean_size": null}, "PBEsol against r²SCAN+rVV10": {"on_each_member's_sign": {"agree": 4, "disagree": 0}, "on_each_pair's_order": {"agree": 0, "disagree": 0, "too_close_to_tell": 6}, "mean_difference": 0.105, "mean_absolute_difference_as_percent_of_the_mean_size": 2.5, "mean_absolute_difference_in_changes_between_members_as_percent_of_their_mean_size": null}, "LDA against r²SCAN+rVV10": {"on_each_member's_sign": {"agree": 4, "disagree": 0}, "on_each_pair's_order": {"agree": 1, "disagree": 0, "too_close_to_tell": 5}, "mean_difference": -0.3, "mean_absolute_difference_as_percent_of_the_mean_size": 7.2, "mean_absolute_difference_in_changes_between_members_as_percent_of_their_mean_size": null}, "HSE06 against r²SCAN+rVV10": {"on_each_member's_sign": {"agree": 4, "disagree": 0}, "on_each_pair's_order": {"agree": 0, "disagree": 0, "too_close_to_tell": 6}, "mean_difference": 0.727, "mean_absolute_difference_as_percent_of_the_mean_size": 17.5, "mean_absolute_difference_in_changes_between_members_as_percent_of_their_mean_size": null}}}, {"quantity": "the tetragonal phase's mean static permittivity", "methods_and_checks": ["DFT, for one domain at 0 K, from structures that the learned potential PET-MAD proposed. Each functional has its own relaxations. Against measurements, the static permittivity of stress-free cells in r²SCAN+rVV10 had errors of −31 to +145% (8 values) in HfO2 and its alloys and −11 to +27% (6 values) in ZrO2 and its alloys."], "members": [{"member": "in quasi-random arrangement 1", "r²SCAN+rVV10": 53.4, "r²SCAN": 65.1, "PBEsol": 56.5, "LDA": 42.8, "HSE06": 56.8}, {"member": "filling adjacent cation planes in turn, normal to the polar phase's a axis", "r²SCAN+rVV10": 56.3, "r²SCAN": 73.1, "PBEsol": 58.9, "LDA": 43.5, "HSE06": 59.3}, {"member": "filling adjacent cation planes in turn, normal to the polar phase's b axis", "r²SCAN+rVV10": 54.1, "r²SCAN": 65.8, "PBEsol": 57.0, "LDA": 43.1, "HSE06": 57.1}, {"member": "filling adjacent cation planes in turn, normal to the polar phase's c axis", "r²SCAN+rVV10": 54.1, "r²SCAN": 65.8, "PBEsol": 57.0, "LDA": 43.1, "HSE06": 57.1}], "agreement": {"margin": 0.4, "all methods": {"on_each_member's_sign": {"agree": 4, "disagree": 0}, "on_each_pair's_order": {"agree": 1, "disagree": 0, "too_close_to_tell": 5}}, "r²SCAN against r²SCAN+rVV10": {"on_each_member's_sign": {"agree": 4, "disagree": 0}, "on_each_pair's_order": {"agree": 5, "disagree": 0, "too_close_to_tell": 1}, "mean_difference": 13.0, "mean_absolute_difference_as_percent_of_the_mean_size": 23.8, "mean_absolute_difference_in_changes_between_members_as_percent_of_their_mean_size": 175.9}, "PBEsol against r²SCAN+rVV10": {"on_each_member's_sign": {"agree": 4, "disagree": 0}, "on_each_pair's_order": {"agree": 5, "disagree": 0, "too_close_to_tell": 1}, "mean_difference": 2.88, "mean_absolute_difference_as_percent_of_the_mean_size": 5.3, "mean_absolute_difference_in_changes_between_members_as_percent_of_their_mean_size": 17.2}, "LDA against r²SCAN+rVV10": {"on_each_member's_sign": {"agree": 4, "disagree": 0}, "on_each_pair's_order": {"agree": 1, "disagree": 0, "too_close_to_tell": 5}, "mean_difference": -11.3, "mean_absolute_difference_as_percent_of_the_mean_size": 20.8, "mean_absolute_difference_in_changes_between_members_as_percent_of_their_mean_size": 75.9}, "HSE06 against r²SCAN+rVV10": {"on_each_member's_sign": {"agree": 4, "disagree": 0}, "on_each_pair's_order": {"agree": 3, "disagree": 0, "too_close_to_tell": 3}, "mean_difference": 3.1, "mean_absolute_difference_as_percent_of_the_mean_size": 5.7, "mean_absolute_difference_in_changes_between_members_as_percent_of_their_mean_size": 13.8}}}, {"quantity": "the monoclinic phase's mean static permittivity", "methods_and_checks": ["DFT, for one domain at 0 K, from structures that the learned potential PET-MAD proposed. Each functional has its own relaxations. Against measurements, the static permittivity of stress-free cells in r²SCAN+rVV10 had errors of −31 to +145% (8 values) in HfO2 and its alloys and −11 to +27% (6 values) in ZrO2 and its alloys."], "members": [{"member": "in quasi-random arrangement 1", "r²SCAN+rVV10": 19.1, "r²SCAN": 19.5, "PBEsol": 20.0, "LDA": 19.0, "HSE06": 18.6}, {"member": "filling adjacent cation planes in turn, normal to the polar phase's a axis", "r²SCAN+rVV10": 19.2, "r²SCAN": 19.5, "PBEsol": 20.0, "LDA": 19.0, "HSE06": 18.7}, {"member": "filling adjacent cation planes in turn, normal to the polar phase's b axis", "r²SCAN+rVV10": 19.1, "r²SCAN": 19.5, "PBEsol": 20.0, "LDA": 19.0, "HSE06": 18.6}, {"member": "filling adjacent cation planes in turn, normal to the polar phase's c axis", "r²SCAN+rVV10": 19.1, "r²SCAN": 19.4, "PBEsol": 20.0, "LDA": 19.0, "HSE06": 18.6}], "agreement": {"margin": 0.2, "all methods": {"on_each_member's_sign": {"agree": 4, "disagree": 0}, "on_each_pair's_order": {"agree": 0, "disagree": 0, "too_close_to_tell": 6}}, "r²SCAN against r²SCAN+rVV10": {"on_each_member's_sign": {"agree": 4, "disagree": 0}, "on_each_pair's_order": {"agree": 0, "disagree": 0, "too_close_to_tell": 6}, "mean_difference": 0.35, "mean_absolute_difference_as_percent_of_the_mean_size": 1.8, "mean_absolute_difference_in_changes_between_members_as_percent_of_their_mean_size": null}, "PBEsol against r²SCAN+rVV10": {"on_each_member's_sign": {"agree": 4, "disagree": 0}, "on_each_pair's_order": {"agree": 0, "disagree": 0, "too_close_to_tell": 6}, "mean_difference": 0.875, "mean_absolute_difference_as_percent_of_the_mean_size": 4.6, "mean_absolute_difference_in_changes_between_members_as_percent_of_their_mean_size": null}, "LDA against r²SCAN+rVV10": {"on_each_member's_sign": {"agree": 4, "disagree": 0}, "on_each_pair's_order": {"agree": 0, "disagree": 0, "too_close_to_tell": 6}, "mean_difference": -0.125, "mean_absolute_difference_as_percent_of_the_mean_size": 0.7, "mean_absolute_difference_in_changes_between_members_as_percent_of_their_mean_size": null}, "HSE06 against r²SCAN+rVV10": {"on_each_member's_sign": {"agree": 4, "disagree": 0}, "on_each_pair's_order": {"agree": 0, "disagree": 0, "too_close_to_tell": 6}, "mean_difference": -0.5, "mean_absolute_difference_as_percent_of_the_mean_size": 2.6, "mean_absolute_difference_in_changes_between_members_as_percent_of_their_mean_size": null}}}]}